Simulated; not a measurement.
{"formula": "Sr2RhPt3Ga4", "space_group": "P-4m2", "property": "optical response and colour of a metal", "method": {"name": "r²SCAN", "program": "dft", "known_error": "In our tests on 21 metals, its reflectance near 633 nm missed the measured one by 4 percentage points in the median, but by 19 to 28 in copper, TiN and AuAl₂, and in an earlier test by 38 in VN."}, "notes": ["The spectrum is that of independent particles, without local fields or spin–orbit coupling. The free electrons' damping isn't calculated, but taken as 0.1 eV. The transitions between bands are smeared by 0.1 eV, and their lifetimes, which would smooth peaks and dips, are left out.", "A reflectance is a flat surface's at normal incidence, and the colour is that of its mirror reflection in daylight. They and ε are means over polarisations. The film is free-standing and has that mean ε, and the sunlight is AM1.5G. The sphere is far smaller than the wavelength, and a value for a range is a mean over photon energy.", "The lowest plasmon is taken as the first energy at which ε₁ rises through zero with an ε₂ under 2, or under 5 if that zero is sharp. The strongest peak of energy loss can lie far higher. Over 8 eV ε₁ often grazes zero, so the plasmon can be many eV wide, and another zero could have counted. Its energy hasn't been tested against measurement."], "values": {"unscreened_plasma_energy_of_free_electrons_eV": 4.08, "least_unscreened_plasma_energy_over_polarisations_eV": 3.31, "polarisation_of_plasmon_and_onset": "across c", "lowest_plasmon_eV": 12.93, "interband_onset_eV": null, "reflectance_percent": {"450 nm": 53, "550 nm": 62, "633 nm": 62, "650 nm": 62}, "permittivity_at_633_nm": {"ε1": -7.4, "ε2": 17}, "interband_ε2": {"0.5 eV": 74, "0.75 eV": 69, "1 eV": 41, "1.25 eV": 30, "1.5 eV": 24, "2 eV": 17, "3 eV": 8.1, "5 eV": 4.8}, "plasmonic_quality_−ε1/ε2_at_633_nm": 0.43, "colour_CIELAB": {"L*": 83, "a*": -3, "b*": 8, "C*": 8}, "sunlight_absorbed_by_an_opaque_piece_percent": 36, "daylight_through_a_10_nm_film_percent": 29, "width_of_hyperbolic_range_eV": 0.0, "absorption_of_a_small_sphere_in_water_um2_per_um3": {"400 to 700 nm": 24, "700 to 1350 nm": 5.0}, "mean_interband_ε2_from_800_to_2500_nm": 47}, "structure": {"cell": {"a": 4.333, "c": 10.361}, "sites": [["Sr", "2g", 0, 0.5, 0.2454], ["Rh", "1a", 0, 0, 0], ["Pt", "1b", 0.5, 0.5, 0], ["Pt", "2g", 0, 0.5, 0.6307], ["Ga", "1c", 0.5, 0.5, 0.5], ["Ga", "1d", 0, 0, 0.5], ["Ga", "2g", 0, 0.5, 0.8768]], "relaxed_in": "r²SCAN", "starting_structure": "a calculated one from the Alexandria database"}, "ground_state": {"method": "r²SCAN", "program": "dft", "energy_above_hull_meV_per_atom": 0, "magnetic_order": "none"}, "notes_on_the_results": {"notes": ["The free electrons' plasma energy is 4.08 eV (4.4 across c and 3.3 along c). The plasmon is given for light polarised across c, where the crystal conducts best. That polarisation's ε₁ first rises through zero at 4.81 eV, but with an ε₂ of 4.0 that is too damped to count as a plasmon. With such a loss a zero counts only if its width is under a fifth of its energy, and this one's width is 2.98 eV. The lowest zero that is sharp, or has little loss, is the plasmon at 12.93 eV.", "Up to 8 eV, the mean ε₂ of the transitions between bands has a local peak of 80 at 0.6 eV. For light polarised across c, the ε₂ of the transitions between bands is already over 1 at 0.3 eV, the lowest energy that is looked at, so no onset is given. A clear window, in which it stays under 1 just above the plasmon, is looked for only where the plasmon lies under 5 eV.", "At 633 nm, depending on the polarisation, it reflects 59% across c and 67% along c, a contrast of 8 points.", "Between 0.5 and 5 eV, a small sphere of it in water absorbs with its most prominent peak at 4.36 eV, where its cross-section for each volume is 81 μm² per μm³ and ε is −1.6 + 4.1i for the polarisation that absorbs most. The sphere's plasmon needs ε₁ near −3.5 and a small ε₂.", "From 5.62 eV to 7.66 eV, ε₁ is negative for one polarisation and positive for another, and that is the widest of several such stretches. But to count as hyperbolic it has to be larger in size than ε₂ in both, and no such range is 0.05 eV wide. Within that stretch it comes nearest at 6.04 eV, where ε is 1.0 + 3.8i across c and −1.4 + 5.2i along c."]}, "run_times": {"this_property": ["r²SCAN single point with independent-particle optics (10 atoms, 294 k-points, 147-point k-mesh for the optics, 162 bands, k·p interpolation between the k-points): 1.7 min on 4 vCPUs (AMD EPYC)."]}}